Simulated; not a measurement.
{"formula": "BaMgO2", "space_group": "P4/nmm", "property": "point defect", "of": {"defect": "La on Ba's site"}, "method": {"name": "r²SCAN supercell at one k-point, searched from several starting structures in PBEsol, relaxed in VASP, given its energies by single points in our DFT code, corrected for its size, and set against HSE06's band edges", "program": "VASP 6.6.1 for the supercells' structures, with our DFT code for their energies, our DFT code for the band edges and the permittivity, and pydefect 0.10.1 for the correction", "known_error": "Twenty donors' levels were 0.15 eV from measured ones on average, but the seven deeper than 0.1 eV were 0.4 off and the worst 1.4; formation energies were 0.5 eV off for Schottky and Frenkel pairs, nearly all in halides, and a like calculation of neutral oxygen vacancies was 0.8 eV off. All those tests but the oxygen vacancies' had VASP's energies for the supercells, and not our DFT code's. The cells weren't relaxed again in our DFT code, which would usually change the energies only slightly."}, "notes": ["Charges from +1 to −1 were calculated, in a supercell of 64 atoms whose images lie 11.1 Å apart. There, at one mean-value k-point, away from Γ, VASP relaxed ten defect structures with PBEsol, and then, with r²SCAN, the best at each charge that the defect held. A relaxation stops, often at its first step in the second functional, once it is predicted to gain under 4 meV more in the first or 8 meV in the second, and that gain is counted. One that runs out of steps may have up to 50 meV left. The size correction (after Kumagai and Oba) uses a static permittivity of 19.3 to 19.4 by axis.", "The remaining notes are on the crystal's structure and ground state.", "The gap in r²SCAN is typically 20 to 30% too narrow, by our tests."], "caution": "Some of these results are doubtful; see the notes after them.", "structure": {"origin_choice": 2, "cell": {"a": 3.935, "c": 7.799}, "sites": [["Ba", "2c", 0.25, 0.25, 0.3227], ["Mg", "2c", 0.25, 0.25, 0.921], ["O", "2a", 0.75, 0.25, 0], ["O", "2c", 0.25, 0.25, 0.6609]], "relaxed_in": "r²SCAN", "starting_structure": "a calculated one from the Alexandria database"}, "values": {"host_band_gap_eV": 4.19, "stable_charges": [1, 0], "further_charges_may_be_stable": true, "transition_levels": [{"charges": "+1/0", "above_valence_band_eV": 4.17, "below_conduction_band_eV": 0.02, "kind": "shallow donor"}], "formation_energy_with_fermi_level_at_valence_band_top_eV": {"+1": -3.03, "0": 1.14}, "formation_energy_with_fermi_level_in_mid_gap_eV": -0.94, "growth_for_these_energies": {"favours_the_defect": "most", "chemical_potentials_from_elements_at_0_K_eV": {"La": -1.06, "Ba": -0.06}, "in_equilibrium_with": ["the phases into which the crystal would decompose, in its place", "solid BaO from the Materials Project", "solid Ba₂O from our own calculations", "solid BaLa₂O₄ from the Materials Project"]}}, "ground_state": {"method": "r²SCAN", "program": "our DFT code", "energy_above_hull_meV_per_atom": 35, "magnetic_order": "none"}, "notes_on_the_results": {"notes": ["Aligned by the mean electrostatic potential, HSE06's valence-band top lies 0.80 eV below r²SCAN's, and its conduction-band bottom 0.25 eV above r²SCAN's, whose gap is 3.14 eV with the supercell's settings. Unless it is said below, a deep level stays put while those edges move, so its depth changes by that edge's shift.", "The formation energies and levels are from single points in our DFT code with r²SCAN, at the same k-point, on the structures that VASP relaxed: the perfect cell's and the defect's at a charge of +1. The elements' energies are our DFT code's too, as the chemical potentials are. The structures, the spins, the orbitals that decide which states count and the band masses are VASP's. So are r²SCAN's own gap and band edges above.", "The level (+1/0) is shallow: no deeper state of its electron was found by a search that began in PBEsol, and a hydrogen-like model with a calculated band mass of 0.49 free-electron masses binds it by roughly 0.018 eV.", "At a charge of +1, it has 9 O at 2.37 to 3.35 Å and 1 Mg at 3.29 Å, where Ba had 9 O at 2.64 to 3.19 Å and 1 Mg at 3.13 Å.", "These energies put the crystal 35 meV per atom above its competing phases of other formulas, so it is taken as level with them, which narrows the chemical potentials' range or fixes them.", "Where La has a partly filled d or f shell, its levels are less sure, since r²SCAN misplaces such a shell. At a charge of −1 the extra electrons spread widely from each of the search's usual starting structures that settled in PBEsol, whose conduction band lies too low. So four distorted starting structures were relaxed again at a k-point where that band lies 0.69 eV higher. None gave a settled structure with those electrons localised in the gap. A DX centre isn't ruled out.", "O₂ is taken as no richer than at 1000 K and 1 bar, and all else is at 0 K. With the Fermi level less than 3.03 eV above the valence-band top its energy is below zero, so it would form until it had pushed the Fermi level back.", "Only the nearest neighbours are listed, so longer bonds may be left out. HSE06 often makes so wide a gap too narrow, by a few tenths of an eV or, in the widest, by over 2 eV, so levels may lie further from one edge or both than is given, and one just inside the true gap may be missed. The edges' error also passes into the formation energies of charged states, and of those with a shallow or localised carrier."]}, "run_times": {"this_property": ["Our DFT code, r²SCAN single point (8 atoms, 64 k-points): 3 s on 4 vCPUs (AMD EPYC).", "Our DFT code, HSE06 single point with band energies (8 atoms, 75 k-points, bands at 3 k-points): 34 s on 16 vCPUs (Intel Xeon).", "Our DFT code, r²SCAN single point with band energies (8 atoms, 144 k-points, bands at 4 k-points): 4 s on 4 vCPUs (AMD EPYC).", "Our DFT code, r²SCAN DFPT Γ-point phonons, permittivity and Born charges with their ground state (8 atoms, 64 k-points, further k-points of its own for the field's response): 36 s on 4 vCPUs (AMD EPYC).", "pydefect, finite-size charge corrections, 11 runs: 2 s each on 4 vCPUs, summing to 22 s.", "Our DFT code, r²SCAN single point, 2 runs (64 atoms, 1 k-point): 44 s and 53 s (charged cell) on 4 vCPUs (Intel Xeon).", "Its runs, timed or not, include those on the perfect crystal, and any on an element, but not those behind its hull of competing phases."]}}